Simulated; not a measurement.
{"step": "CH* + O* → OH* + C*", "face": "Mo(110)", "about": "Part of a network of reactions for the thermal atomic layer deposition of Mo on itself. The slab was cut from the crystal at rev-vdW-DF2's lattice (a = 3.149 Å), and is 6.7 Å thick, with its lowest 50% of atoms held. In rev-vdW-DF2's tests of this slab with Cl, CO and an adatom, a finer k-mesh than the energies' moved an energy of adsorption by up to 0.03 eV (1.5%), a wider cell (where the site was the same) by 0.02 eV (0.8%), and more held layers by 0.02 eV (0.9%), where the percentages are of those energies' mean size. ", "method": "Plane-wave PAW DFT in our DFT code. rev-vdW-DF2 made the structures and vibrations, from starts that learned potentials proposed, and r²SCAN+rVV10, optB88-vdW and RPBE are single points on those structures. optB88-vdW is close kin to rev-vdW-DF2, so their agreement shows little, and RPBE has no dispersion, so it binds large fragments too weakly. A star marks what is adsorbed. Each fragment is alone in its cell on a clean face, where a film that grows is crowded and rough. Energies are electronic, with no zero-point energy unless they say so. The slab is Mo64, with its lowest 32 atoms held, in a cell of 1.12 nm² by 22.5 Å, with a dipole correction. Its k-mesh is 2×2 shifted for structures and 3×3 for energies, which are extrapolated from a Gaussian smearing of 0.2 eV. Each energy had a search for lower electronic states. rev-vdW-DF2's also tested for a magnet, and the other methods have spin only where it found one. Wavenumbers are with the slab held still, so by the reduced mass the stretch of a bond to one of its atoms is too low, by up to about half where that atom is much the lighter. Reactants and products are each at their lowest found, and apart, from runs that aren't among those timed here. Atoms count as bonded within 1.22 times the sum of their covalent radii plus 0.1 Å, and hollows of different stacking aren't told apart.", "search": "The learned potential PET-MAD began 18 scans and 40 guesses with the bonds half made, and refined the lowest, which it also tried at 24 other places. Another learned potential climbed from 32 copies of the lowest tops. DFT tried 1 of the lowest paths, and a lower one may exist. Moves between sites and conformers are taken to be faster than the step. One calculator jumped between all these structures, which is the likely cause of any warning on its trajectory's energy.", "known_errors": ["Against 15 barriers of small molecules on Ru, Rh, Ir and NiAl, derived from measurements (three are those of functionals that match molecular beams, one of them RPBE), the mean absolute error was 0.41 eV (46% of the mean size) in rev-vdW-DF2, 0.50 (55%) in r²SCAN+rVV10, 0.35 (39%) in optB88-vdW and 0.16 (18%) in RPBE. On average rev-vdW-DF2 put the 7 from the gas 0.56 eV (77%) too low, the 5 splittings on the surface 0.29 eV (31%) too low and the 3 recombinations 0.28 eV (22%) too high. In rev-vdW-DF2, 29 differences between them of over 0.2 eV (0.87 on average) were 58% off, and 86% had the right sign. So rev-vdW-DF2 missed our pass mark (0.2 eV and 25%, with differences under 50% off and 85% right in sign). RPBE met it. Trends between faces are barely tested. No measured case had a halogen, a precursor or a large ligand, or was on Mo or a silicide.", "A random 162 steps were searched again on PET-MAD alone, about three times as hard and from another seed. In rev-vdW-DF2 its top was over 0.1 eV lower (about 14% of a typical barrier) in 24, and that much higher in 11. Only 10 of the lower ones were converged saddles that lead to the products, and those were at most 0.5 eV lower.", "As a test of the program alone, VASP made r²SCAN+rVV10 single points on the same structures for 1099 steps of smaller fragments without spin. Its barriers differed from our DFT code's by a mean 0.004 eV (0.6% of their mean size), and by at most 0.03."], "outcome": "The top is a saddle that was converged on DFT's forces, with a negative curvature along its mode. DFT relaxations from its two sides gave the structures before and after it. Those could stop at 0.05 eV/Å, so either may be a shelf and no true minimum.", "top_above_the_reactants_eV": {"rev-vdW-DF2": 2.04, "r²SCAN+rVV10": 2.14, "optB88-vdW": 2.1, "RPBE": 2.1, "range": "0.10 eV, 5% of their mean size (0.10 eV without RPBE)"}, "reaction_energy_eV": {"rev-vdW-DF2": 1.11, "r²SCAN+rVV10": 1.14, "optB88-vdW": 1.16, "RPBE": 1.26, "range": "0.15 eV, 13% of their mean size (0.05 eV without RPBE)", "signs": "agree"}, "rates": {"about": "By transition-state theory, at kT/h over the highest in free energy of the top and the two sides, with no tunnelling, diffusion or count of equivalent paths. Where two fragments meet, a constant is per site, and is to be multiplied by both coverages. The adsorbate's atoms vibrate harmonically on a rigid slab, with imaginary modes and those under 50 cm⁻¹ raised to that, which understates the entropy of what is loosely bound.", "°C": [200, 300, 400], "forward": {"rev-vdW-DF2_zero_point_change_to_the_top_eV": -0.12, "rev-vdW-DF2_prefactor_over_the_top_at_300_°C_per_s": "7.1e+12", "log10_rate_constant_per_s": {"rev-vdW-DF2": [-7.7, -4.0, -1.5], "r²SCAN+rVV10": [-8.6, -4.9, -2.2], "optB88-vdW": [-8.3, -4.5, -1.9], "RPBE": [-8.2, -4.5, -1.9], "range": [0.9, 0.9, 0.7], "range_without_RPBE": [0.9, 0.9, 0.7]}}, "backward": {"rev-vdW-DF2_zero_point_change_to_the_top_eV": -0.16, "rev-vdW-DF2_prefactor_over_the_top_at_300_°C_per_s": "5.8e+12", "log10_rate_constant_per_s": {"rev-vdW-DF2": [4.5, 5.9, 7.0], "r²SCAN+rVV10": [3.8, 5.4, 6.5], "optB88-vdW": [4.4, 5.9, 7.0], "RPBE": [5.6, 6.8, 7.8], "range": [1.8, 1.4, 1.3], "range_without_RPBE": [0.7, 0.5, 0.5]}}}, "in_rev-vdW-DF2": {"apart": {"CH*": "C to 4 Mo", "O*": "O to 3 Mo", "C*": "C to 5 Mo", "OH*": "O to 3 Mo"}, "along_the_path": {"before": {"eV_against_the_top_on_the_structures_mesh": -2.05, "parting_C1–H2_Å": 1.1, "forming_H2–O3_Å": 3.5, "bonded": "C to 4 Mo; O to 3 Mo"}, "top": {"eV_against_the_top_on_the_structures_mesh": 0.0, "parting_C1–H2_Å": 1.56, "forming_H2–O3_Å": 1.24, "bonded": "C to 3 Mo; H to 1 Mo; O to 3 Mo"}, "after": {"eV_against_the_top_on_the_structures_mesh": -0.95, "parting_C1–H2_Å": 3.82, "forming_H2–O3_Å": 0.97, "bonded": "C to 4 Mo; O to 3 Mo"}}, "at_the_top": {"bonds_to_the_slab_Å": {"C1–Mo(s)": [2.0, 2.04, 2.15], "H2–Mo(s)": [2.04], "O3–Mo(s)": [2.11, 2.14, 2.21]}, "own_bonds_Å": {"H2–O3": 1.24}, "bader_charge_e": -1.85, "bader_charges_e": {"C1": -1.16, "H2": 0.43, "O3": -1.12}, "work_function_eV": {"clean": 4.84, "with_it": 4.96}, "d_band_centre_of_the_bonded_atoms_when_clean_eV": -0.21, "largest_move_of_a_slab_atom_Å": 0.15, "wavenumbers_cm-1": "1509i 277 315 409 445 481 570 820 1306", "structure_Å": "C1 0.00 0.00 1.23; H2 -1.50 -0.05 1.65; O3 -2.70 0.09 1.38; Mo(s) -0.31 -1.58 0.04; Mo(s) -1.33 1.20 0.05; Mo(s) 1.37 1.02 0.11; Mo(s) -3.05 -1.53 0.07; Mo(s) -4.06 1.10 0.07"}}, "run_times": ["a search for a fragment's poses with the learned potential PET-MAD (66 atoms): 46 s on 16 vCPUs (AMD EPYC).", "a search for a step's saddles with the learned potential PET-MAD (67 atoms): 1,154 s on 16 vCPUs (AMD EPYC).", "rev-vdW-DF2 search for a saddle and its ends in our DFT code, with the learned potential PET-MAD choosing the steps (67 atoms): 557 s on 16 vCPUs (AMD EPYC).", "rev-vdW-DF2 relaxation of a slab in our DFT code (64 atoms): 29 s on 16 vCPUs (AMD EPYC).", "rev-vdW-DF2 single point on a slab in our DFT code, with a search for lower electronic states, 3 runs (64 to 67 atoms): 19 to 368 s each on 16 vCPUs (AMD EPYC).", "r²SCAN+rVV10 single point on a slab in our DFT code, with a search for lower electronic states, 2 runs (64 to 67 atoms): 123 to 152 s each on 16 vCPUs (AMD EPYC).", "optB88-vdW single point on a slab in our DFT code, with a search for lower electronic states, 2 runs (64 to 67 atoms): 37 to 76 s each on 16 vCPUs (AMD EPYC).", "RPBE single point on a slab in our DFT code, with a search for lower electronic states, 2 runs (64 to 67 atoms): 32 to 50 s each on 16 vCPUs (AMD EPYC).", "searches for saddles and their ends with a learned potential, and not DFT (67 atoms): 12 s on one shared H100.", "rev-vdW-DF2 force constants of an adsorbate by finite differences in our DFT code (67 atoms): 317 s on 16 vCPUs (AMD EPYC)."]}